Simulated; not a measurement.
{"formula": "CaCoAuP", "space_group": "P4/nmm", "property": "magnetic moments under pressure", "method": {"name": "r²SCAN, from cells of slightly less and more volume with the shape and atoms relaxed, at 0 K", "program": "our DFT code", "known_error": "In our tests of r²SCAN on three strongly magnetic metals, the net moment's fall with pressure was within 12% of the measured one in two of them, but three times too small in YFe₂, and in 29 crystals whose d ln m/d ln V was 1 or more, another meta-GGA found no magnetic order in half, and typically differed by a factor of two in the rest."}, "notes": ["The values leave out spin–orbit coupling.", "The remaining notes are on the crystal's structure and ground state.", "r²SCAN puts the magnetic metals Cr, Fe and Co too low in energy beside many of their compounds, so one that has been made can seem unstable, most of all where that element is among its competing phases.", "r²SCAN can give a metal moments that are too large, or that the real one lacks, and can choose the wrong order."], "caution": "The crystal's structure or ground state is in some doubt; see the notes after the results.", "structure": {"origin_choice": 2, "cell": {"a": 3.813, "c": 9.95}, "sites": [["Ca", "2c", 0.25, 0.25, 0.2503], ["Co", "2a", 0.75, 0.25, 0], ["Au", "2b", 0.75, 0.25, 0.5], ["P", "2c", 0.25, 0.25, 0.8867]], "relaxed_in": "r²SCAN", "starting_structure": "a calculated one from the Alexandria database"}, "values": {"log_moment_slope_with_log_volume": 1.11, "hydrostatic_bulk_modulus_GPa": 83.2}, "ground_state": {"method": "r²SCAN", "program": "our DFT code", "energy_above_hull_meV_per_atom": 48, "magnetic_order": "antiferromagnetic", "kind_of_order_is_decided_in_this_method": false}, "repeats": [{"of": "a calculation under pressure", "report": ["This is VASP's calculation of the response to pressure, in r²SCAN, after the crystal was relaxed again.", "Under pressure: with 2% less and more volume (steps of 0.02 in ln V), and the shape and atoms relaxed, in the same magnetic order, the pressure changes by +1.73 and −1.60 GPa, which is a bulk modulus of 83.1 GPa.", "The integral of the spin density's size, which is 0.19 μB per atom, changes by −2.08% when squeezed and by +2.33% when stretched, so d ln m/d ln V is 1.10.", "To allow for noise, this repeat takes a kink 1.5 times as large as a first run would. It may leave a strained cell's shape less fully relaxed."], "run_times": {"this_calculation": ["The learned potential PET-OMat, finite-difference Hessian to precondition DFT's relaxation, 4 runs (16 atoms): 8 to 9 s each on 4 vCPUs (AMD EPYC), summing to 34 s."]}}], "notes_on_the_results": {"notes": ["With 2% less and more volume (steps of 0.02 in ln V), and the shape and atoms relaxed, in the same magnetic order, the pressure changes by +1.74 and −1.59 GPa, which is a bulk modulus of 83.2 GPa. Each 1% of volume changes a by 0.21% and c by 0.57%.", "The integral of the spin density's size, which is 0.19 μB per atom, changes by −2.08% when squeezed and by +2.35% when stretched, so d ln m/d ln V is 1.11.", "The remaining notes are on the crystal's structure and ground state.", "The magnetic order is undecided, since the lowest states are too close to rank with confidence."]}, "run_times": {"this_property": ["Our DFT code, r²SCAN relaxation in a fixed cell, 7 runs (16 atoms, 324 k-points, spin-polarised): from 30 s (2 steps) to 86 s (4 steps) on 16 vCPUs, summing to 6.3 min."]}}